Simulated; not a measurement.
{"formula": "Cu3Cr4S8", "space_group": "R3m", "property": "band gap", "method": {"name": "HSE06, without phonons or spin–orbit coupling", "program": "dft", "known_error": "In our tests HSE06 left no gap in two magnets that are measured to have one of about 1 eV or more."}, "notes": ["The calculation keeps the crystal's symmetry, so it could miss a gap that needs orbitals or charges to order, or atoms to pair.", "The remaining notes are on the crystal's structure and ground state.", "Without a U, r²SCAN can turn an insulating sulfide or selenide with moments into a metal, as r²SCAN did GaV₄S₈ in our tests, though most such metals had no gap in HSE06 either.", "r²SCAN can give a metal moments that are too large, or that the real one lacks, and can choose the wrong order."], "values": {"band_gap_eV": 0.0}, "structure": {"cell": {"a": 7.003, "c": 18.037}, "sites": [["Cu", "9b", 0.1654, 0.8346, 0], ["Cr", "3a", 0, 0, 0.8053], ["Cr", "9b", 0.1729, 0.8271, 0.1466], ["S", "3a", 0, 0, 0.0642], ["S", "3a", 0, 0, 0.5515], ["S", "9b", 0.1659, 0.8341, 0.3989], ["S", "9b", 0.1654, 0.8346, 0.8783]], "relaxed_in": "r²SCAN", "starting_structure": "a guess, made by putting other elements into another crystal's structure, and relaxing or resizing it with learned potentials"}, "ground_state": {"method": "r²SCAN", "program": "dft", "energy_above_hull_meV_per_atom": 34, "band_gap_eV": 0.0, "magnetic_order": "ferromagnetic"}, "notes_on_the_results": {"notes": ["It isn't counted as a half-metal in HSE06: the minority spin has a gap of 2.11 eV, but the Fermi level lies at or beyond its lower edge."]}, "run_times": {"this_property": ["HSE06 single point with band energies, 2 runs (15 atoms, 4×4×4 k-mesh, bands at 5 k-points, spin-polarised): 2.0 to 2.3 min each on 16 vCPUs (AMD EPYC).", "PBEsol+U single point, 6 runs (15 atoms, 2×2×2 k-mesh, spin-polarised): 5 to 8 s each on 4 vCPUs (AMD EPYC), summing to 42 s.", "PBEsol+U search for the lowest filling of the orbitals (15 atoms, 2×2×2 k-mesh, spin-polarised, light settings): 8 s on 4 vCPUs (AMD EPYC).", "Together these used 72 vCPU-minutes."]}}